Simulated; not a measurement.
{"formula": "Ga2I3", "space_group": "P2_1/c", "property": "orbital make-up of the electronic states", "method": {"name": "r²SCAN+rVV10, with Löwdin's projections of the states", "program": "our DFT code", "known_error": "In our tests on 61 crystals, our DFT code and VASP agreed within 0.05 eV on a centre and 1 point on a share nine times in ten, but another choice of orbitals often changes a share by 10 to 60% of itself, and typically moves a centre by 0.1 eV, or by 0.3 for an early metal's d and 0.7 for a metal's p."}, "notes": ["Our DFT code projects the states on free atoms' orbitals, made orthogonal by Löwdin's method, and our own script averages over energy, so counts and shares are approximate.", "A shell's centre is the mean energy of the middle 80% of its filled states, over all its element's atoms, and its marks are the means around their 10% and 90% points. Its count includes its share of the bonds, so a formally empty shell has one too.", "Energies are from the valence-band top, and states are counted down to −17 eV. A shell may have gaps between its marks, so its centre is a mean and needn't be a level. Weight in a distant band can pull a mark far out, and the centre too.", "The shares of the highest filled and the lowest empty state are means over any states that are degenerate with them. Those within 0.3 eV can differ, since a flatter band nearby can outweigh that state.", "The rest of the states lies in shells that aren't named, such as most elements' outer s, or in no orbital, as between the atoms.", "These states are calculated without spin–orbit coupling, which would split I 5p.", "The remaining notes are on the crystal's structure and ground state.", "The gap of a halide in r²SCAN+rVV10 is typically 25 to 35% too narrow, by our tests."], "values": {"filled_shells": {"Ga 4s": {"electrons_per_atom": 1.6, "centre_eV": -4.37, "lower_mark_eV": -8.3, "upper_mark_eV": -0.5}, "Ga 4p": {"electrons_per_atom": 1.4, "centre_eV": null, "lower_mark_eV": null, "upper_mark_eV": -1.1}, "I 5p": {"electrons_per_atom": 5.1, "centre_eV": -2.0, "lower_mark_eV": -4.2, "upper_mark_eV": -0.7}}, "shares_within_0.3_eV_of_the_valence_band_top_percent": {"I 5p": 68, "Ga 4s": 21, "Ga 4p": 9, "the rest": 2}, "shares_within_0.3_eV_of_the_conduction_band_bottom_percent": {"I 5p": 37, "Ga 4s": 35, "Ga 4p": 19, "the rest": 9}, "shares_of_the_highest_filled_state_percent": {"I 5p": 68, "Ga 4s": 20, "Ga 4p": 11, "the rest": 1}, "shares_of_the_lowest_empty_state_percent": {"I 5p": 33, "Ga 4s": 33, "Ga 4p": 23, "the rest": 11}}, "structure": {"cell": {"a": 7.605, "b": 8.494, "c": 13.578, "beta": 123.12}, "sites": [["Ga", "4e", 0.1254, 0.0987, 0.0593], ["Ga", "4e", 0.2511, 0.6277, 0.2939], ["I", "4e", 0.0604, 0.6629, 0.9146], ["I", "4e", 0.3134, 0.2026, 0.9576], ["I", "4e", 0.4145, 0.5132, 0.7639]], "relaxed_in": "r²SCAN+rVV10", "starting_structure": "a calculated one from the Materials Project"}, "ground_state": {"method": "r²SCAN+rVV10", "program": "our DFT code", "energy_above_hull_meV_per_atom": 9, "magnetic_order": "none"}, "notes_on_the_results": {"notes": ["Part of Ga 4p lies far down, among the s bands, which pull its lower mark down to −12.3 eV, and can pull its centre too, which comes out at −4.16 eV, so neither is given as a value."]}, "run_times": {"this_property": ["Our DFT code, r²SCAN+rVV10 single point with density of states (20 atoms, 36 k-points, 280-point k-mesh for the density of states): 88 s on 16 vCPUs (AMD EPYC)."]}}